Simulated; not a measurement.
{"formula": "Sm2S3", "space_group": "Pnma", "property": "refractive index and optical absorption", "method": {"name": "r²SCAN by independent particles, moved to HSE06's gap, without excitons, local fields, phonons or spin–orbit coupling", "program": "our DFT code"}, "notes": ["The 4f electrons of Sm are held in the core, so every transition from or to them is missing, and the real crystal can absorb light below these onsets.", "The onsets share the error of HSE06's gap. In our tests on six semiconductors with 4f electrons in the core, HSE06's gap was narrower than the measured one, mostly an edge of absorption, by 0.35 eV on average and by up to 0.6.", "The remaining notes are on the crystal's structure and ground state.", "Sm is calculated as trivalent, with its 4f electrons held in the core, so their moment and levels are left out. Its PAW file is pslibrary's, regenerated with an added f projector that was set by agreement with VASP.", "Sm's empty 4f level may really lie below the conduction band, and narrow the gap."], "caution": "Some of these results are doubtful; see the notes after them.", "values": {"refractive_index_at_long_wavelengths": 2.65, "electronic_permittivity": 7.02, "refractive_index_at_589_nm": 2.88, "refractive_index_at_589_nm_by_polarisation": {"along a": 2.86, "along b": 2.87, "along c": 2.9}, "birefringence_at_long_wavelengths": 0.035, "birefringence_at_589_nm": 0.042, "abbe_number": null, "onset_of_direct_absorption_at_1_per_μm_eV": 2.06, "onset_above_band_gap_eV": 0.55, "onset_of_direct_absorption_at_10_per_μm_eV": 2.98, "direct_absorption_at_589_nm_per_μm": 1.0, "efficiency_of_an_ideal_solar_cell_0.5_μm_thick_by_direct_absorption_percent": 13.1}, "structure": {"cell": {"a": 7.426, "b": 3.986, "c": 15.479}, "sites": [["Sm", "4c", 0.143, 0.25, 0.2043], ["Sm", "4c", 0.2652, 0.25, 0.9565], ["S", "4c", 0.0099, 0.25, 0.3916], ["S", "4c", 0.1482, 0.25, 0.7813], ["S", "4c", 0.3749, 0.25, 0.5675]], "relaxed_in": "r²SCAN", "starting_structure": "a calculated one from the Materials Project"}, "ground_state": {"method": "r²SCAN", "program": "our DFT code", "energy_above_hull_meV_per_atom": 0, "magnetic_order_without_4f_moments": "none"}, "notes_on_the_results": {"notes": ["Every transition is moved up by 0.44 eV, which makes the least direct gap 1.50 eV, as in HSE06. That is also its band gap.", "The transition across r²SCAN's least direct gap, at Γ, is forbidden or nearly so: its Kane energy 2|p|²/m is under 0.01 eV. The first transition at that point whose mean Kane energy is 1 eV or more lies 0.89 eV higher.", "Direct absorption that is under 1 per μm, but can still matter in a thick piece, begins at the least direct gap of 1.50 eV.", "Some polarisation reaches 1 per μm at 1.98 eV, and at 2.50 eV all of them do, a spread of 0.53 eV. By axis, it is first reached at 2.08 eV along a, 2.50 eV along b and 1.98 eV along c. In between, the strongest absorption falls back to 1.6 per μm, at 2.27 eV.", "Up to 9 eV, the mean ε₂, smoothed, has a peak of 11 at 6.6 eV.", "Light of 589 nm lies above the direct gap, so the index there is the real part of a complex one, which we haven't tested and which can change fast with the wavelength. The mean index rises by 0.1953 from 656 to 486 nm, for an Abbe number of 9.6, which doesn't count, since the crystal absorbs at or near those wavelengths.", "Sunlight (AM1.5G) offers 28.8 mA/cm² above the band gap of 1.50 eV, of which a film 500 nm thick on a mirror, with no reflection at its front, absorbs 12.0. With only the radiative loss of a perfect absorber with that gap, a film's efficiency would be 13.1%.", "The remaining notes are on the crystal's structure and ground state.", "Learned potentials relaxed some other structures of this formula and put them higher, and DFT didn't calculate them, so one may still be lower.", "At its size, the gap in r²SCAN is typically 20 to 40% too narrow, by our tests, and can be under half the real one."], "on_the_method": {"known_error": "We have no test with 4f electrons held in the core, and in our tests on 54 other crystals with direct gaps over 1.2 eV, it missed the refractive index measured below the gap by 3% on average."}}, "run_times": {"this_property": ["Our DFT code, HSE06 single point with band energies (20 atoms, 32 k-points, bands at 2 k-points): 2.3 min on 32 vCPUs (AMD EPYC).", "Our DFT code, r²SCAN single point with independent-particle optics, 2 runs (20 atoms, 36 k-points): 19 s (1 k-point for the optics, 70 empty bands) and 9.1 min (125 empty bands) on 4 vCPUs (AMD EPYC).", "Together these used 1.9 vCPU-hours."]}}